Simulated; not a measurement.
{"formula": "LaMgCu2Al", "space_group": "I-4m2", "property": "electric field gradients and quadrupole couplings", "method": {"name": "r²SCAN", "program": "dft", "known_error": "In our tests on 74 crystals, 83 quadrupole couplings of various elements lay typically 10% from the measured ones, and within 25% four times in five, though small ones can be far off."}, "notes": ["The gradients are for atoms at rest. Vzz is the tensor's principal value of largest size. A coupling is the size of eQVzz/h, for the isotope's tabulated quadrupole moment Q (Stone, IAEA, INDC(NDS)-0833, 2021)."], "caution": "Some of these results are doubtful; see the notes after them.", "structure": {"cell": {"a": 4.201, "c": 11.211}, "sites": [["La", "2a", 0, 0, 0], ["Mg", "2c", 0, 0.5, 0.25], ["Cu", "4e", 0, 0, 0.3885], ["Al", "2d", 0, 0.5, 0.75]], "relaxed_in": "r²SCAN", "starting_structure": "a calculated one from the Alexandria database"}, "values": {"sites": {"La": {"Vzz_1e21_V_per_m2": 6.31, "asymmetry": 0.0, "isotope": "139La", "quadrupole_coupling_size_MHz": 31.4, "highest_NQR_line_MHz": 6.74}, "Mg": {"Vzz_1e21_V_per_m2": -0.07, "asymmetry": 0.0, "isotope": "25Mg", "quadrupole_coupling_size_MHz": 0.345, "highest_NQR_line_MHz": 0.103}, "Cu": {"Vzz_1e21_V_per_m2": 3.12, "asymmetry": 0.43, "Vzz_axis": "at right angles to c", "isotope": "63Cu", "quadrupole_coupling_size_MHz": 16.6, "highest_NQR_line_MHz": 8.55}, "Al": {"Vzz_1e21_V_per_m2": -1.03, "asymmetry": 0.0, "isotope": "27Al", "quadrupole_coupling_size_MHz": 3.66, "highest_NQR_line_MHz": 1.1}}}, "ground_state": {"method": "r²SCAN", "program": "dft", "energy_above_hull_meV_per_atom": 65, "magnetic_order": "none"}, "notes_on_the_results": {"notes": ["By Löwdin's projections, Cu's d orbitals hold 9.74 electrons, and dxy + dx²−y² − (dxz + dyz)/2 − dz² is −0.01, with z along the axis of Vzz. These counts move charge from anions to cations, so they compare only between sites with like neighbours, and to about 0.03 electron. A positive imbalance makes Vzz more positive, but uneven p orbitals, which aren't counted, often outweigh it.", "At La, Mg and Al, a coarser mesh of k-points may change the gradient by up to a quarter, or by 0.04 × 10²¹ V/m² where it is small."]}, "run_times": {"this_property": ["r²SCAN single point with electric field gradients, 2 runs (5 atoms): 28 s (1,944 k-points) and 54 s (4,000 k-points) on 4 vCPUs (AMD EPYC).", "r²SCAN single point (5 atoms, 864 k-points): 20 s on 4 vCPUs (AMD EPYC).", "Together these used 6.8 vCPU-minutes."]}}